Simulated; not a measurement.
{"formula": "BiNiTaO6", "space_group": "P4_2nm", "property": "band gap", "method": {"name": "HSE06, without phonons or spin–orbit coupling, but for the values that name the coupling", "program": "dft", "known_error": "In our tests on 44 magnetic insulators of 3d metals, HSE06 missed the measured gap, mostly an edge of absorption, by 0.7 eV on average, and was usually too wide."}, "notes": ["Whether the gap is direct is judged in the zone of the magnetic cell, which is twice as large as the crystal's primitive cell and folds its bands.", "Excitations within a partly filled d shell can absorb light far below this gap.", "That is with the moments along c, and is only an estimate, since a magnet's band edges may be other states in the two methods.", "The remaining notes are on the crystal's structure and ground state.", "r²SCAN+U can choose the wrong magnetic order, or give one to a crystal that really has none."], "values": {"band_gap_eV": 2.6, "gap_type": "indirect", "least_direct_gap_eV": 2.67, "band_gap_with_spin_orbit_eV": 2.64, "sizes_of_the_largest_moments_within_atomic_spheres_μB": {"Ni": 1.73}}, "structure": {"cell": {"a": 4.785, "c": 9.419}, "sites": [["Bi", "2a", 0, 0, 0], ["Ni", "2a", 0, 0, 0.3305], ["Ta", "2a", 0, 0, 0.6623], ["O", "4c", 0.1908, 0.1908, 0.5063], ["O", "4c", 0.1938, 0.1938, 0.8244], ["O", "4c", 0.2036, 0.2036, 0.1674]], "relaxed_in": "r²SCAN+U (U = 2.4 eV on Ni)", "starting_structure": "a calculated one from the Alexandria database"}, "ground_state": {"method": "r²SCAN+U", "program": "dft", "energy_above_hull_meV_per_atom": 60, "band_gap_eV": 1.71, "band_gap_with_spin_orbit_eV": 1.75, "magnetic_order": "antiferromagnetic"}, "notes_on_the_results": {"notes": ["The gap with spin–orbit coupling is HSE06's, plus the 0.04 eV that the coupling adds to the gap in r²SCAN+U on this structure."]}, "run_times": {"this_property": ["HSE06 single point with band energies (36 atoms, 45 k-points, bands at 9 k-points, spin-polarised): 3.6 min on 32 vCPUs (AMD EPYC)."]}}